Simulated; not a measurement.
{"title": "Si₃H₈(g) → SiH(SiH₃)₂* + H*, at the two atoms of one dimer (bare Si and bare Ge) on otherwise H-covered Si(001)-2×1", "sort": "dissociative adsorption", "process": "epitaxy on Si from the vapour, or its doping, pretreatment or contamination", "equation": "Si₃H₈(g) → SiH(SiH₃)₂* + H*", "surface": "H-covered Si(001)-2×1: rows of dimers, eight to a cell. Each dangling bond bears H, except at the reacting site. The site is the two atoms of one dimer (Si and Ge), which are bare. What it costs to uncover a site isn't counted. In the equation, * marks a group on the surface.", "molecules": ["trisilane"], "series": [{"series": "dissociative adsorption, as the reaction changes (crystal: Si; face: (001)-2×1; cover of the other sites: H; at the two atoms of one dimer (bare Si and bare Ge))", "what_changes": "the reaction", "here": "Si₃H₈(g) → SiH(SiH₃)₂* + H*"}, {"series": "dissociative adsorption, as the site's atoms change (reaction: Si₃H₈(g) → SiH(SiH₃)₂* + H*; crystal: Si; face: (001)-2×1; cover of the other sites: H; site: the two atoms of one dimer)", "what_changes": "the site's atoms", "here": "at the two atoms of one dimer (bare Si and bare Ge)"}, {"series": "dissociative adsorption, as the cover of the other sites changes (reaction: Si₃H₈(g) → SiH(SiH₃)₂* + H*; crystal: Si; face: (001)-2×1; at the two atoms of one dimer (bare Si and bare Ge))", "what_changes": "the cover of the other sites", "here": "H"}], "method": {"slab": "The slab has 7 atomic layers, and was built at the bulk's r²SCAN+rVV10 lattice constants. Its lowest two layers are held, as is the underside's ending of H. The top's reconstruction and cover were chosen, and weren't tested against others. For this record DFT relaxed all but the 64 held atoms of the slab's 158 (GeSi₁₁₁H₄₆), in a periodic cell of 15.37 by 15.37 Å at 90° (2.36 nm²) that is 27.5 Å high.", "dft": "Plane-wave PAW DFT in our DFT code, with a cutoff of 510 eV (around which the plane waves fade out), the single k-point (0.25, 0.25), Gaussian smearing of 0.02 eV and a dipole correction. Each gas is one molecule in a box, at the same cutoff. Structures were converged on r²SCAN+rVV10's own forces, to 0.03 eV/Å unless a doubt says otherwise, by our optimiser, in which a learned potential only chooses the next point. Each energy is then a single point with a search for lower electronic states, magnetic ones included. The values in HSE06-D3(BJ), rev-vdW-DF2, RPBE and ωB97M-V are such single points on r²SCAN+rVV10's structures, and not those methods' own minima or saddles. RPBE has no dispersion term, so can put a state that dispersion binds, as it does a large adsorbed molecule, far too high.", "search": "Paths were searched with the potential PET-MAD (PET-MAD-S 1.6, learned from r²SCAN without spin), with D3(BJ) added. From 2 choices of reacting atoms it relaxed 109 poses with the bonds half made, tried to climb from 19 of them to saddles, and drove the bonds from 10 other starts, and found 6 paths, repeats included. The choices were of these sorts: SiH(SiH₃)₂ goes to the Si atom and H to the Ge atom; SiH(SiH₃)₂ goes to the Ge atom and H to the Si atom. 5 of the lowest paths were then tried in DFT. The record gives one that runs downhill from the gas if there is one, and otherwise the lowest, preferring those without side reactions. Each saddle has a negative curvature in DFT, and was followed down on both sides. A lower path, or another reaction altogether, may exist. Any barrier between the gas and the path's start wasn't searched for in DFT.", "zero_point_terms": "They are harmonic, from the vibrations of 17 atoms at and around the reacting bonds, with all the others held. Each is for r²SCAN+rVV10's own states, and needn't suit a method whose value is between others.", "warnings": "The optimiser's points go through the program's interface for dynamics, which can warn of a trajectory's energy whenever the search jumps to an unrelated structure. A real change of electronic state at a given structure shows against its single point, and is then listed as a doubt."}, "known_errors": ["This sort of step missed our check against measurements. Against 3 measured activation energies of hydrides' and HCl's sticking on Si(001) and Ge(001), with zero-point terms added and the lowest of our mechanisms for each, r²SCAN+rVV10 was off by 0.33 eV on average (98% of their mean size), and too low in each. On the same structures the error was 0.26 eV (77%) in HSE06-D3(BJ), 0.21 eV (62%) in rev-vdW-DF2, 0.19 eV (57%) in RPBE. An apparent activation energy of sticking is only a rough measure of the saddle's energy from the gas.", "In 94 random steps of this kind, a second search with two to four times the tries found a path more than 0.1 eV lower, or one with no barrier, in 6, where barriers averaged 1.0 eV. Six slower ones hadn't ended, and neither search can find a mechanism that wasn't among its routes.", "On our structures, mostly of non-metals, VASP's single points repeated 133 of r²SCAN+rVV10's barriers to 0.008 eV on average (1% of their mean size), and 159 reaction energies to 0.012 eV (1%). A finer k-mesh moved such values by under 0.01 eV on average (under 1%), and by 0.17 eV at most.", "Energies are electronic ones, extrapolated to no smearing, with no zero-point, thermal or entropy terms and no spin–orbit coupling. They hold for this slab and coverage, and the slab's size wasn't varied for this case."], "reacting_bonds": {"site_and_mechanism": "SiH(SiH₃)₂ goes to the Ge atom and H to the Si atom", "bonds_to_form": ["Si159–Ge12", "H168–Si11"], "bonds_to_break": ["Si159–H168"]}, "outcome": "One saddle was found on the path.", "values": [{"quantity": "barrier", "definition": "The energy of the saddle less that of the path's start.", "eV": {"r²SCAN+rVV10": 0.29, "HSE06-D3(BJ)": 0.34, "rev-vdW-DF2": 0.34, "RPBE": 0.27, "ωB97M-V": 0.48}, "agreement": "The slab's 4 methods with dispersion span 0.19 eV, or 66% of r²SCAN+rVV10's value.", "zero_point_term_to_add_eV": {"r²SCAN+rVV10": -0.03}}, {"quantity": "saddle's energy from the gas", "definition": "The energy of the saddle less that of the reactants apart. It's negative where the saddle lies below the gas's level.", "eV": {"r²SCAN+rVV10": -0.33, "HSE06-D3(BJ)": -0.5, "rev-vdW-DF2": -0.25, "RPBE": 0.41, "ωB97M-V": -0.28}, "agreement": "The slab's 4 methods with dispersion agree on the sign, and span 0.25 eV, or 76% of r²SCAN+rVV10's value. RPBE, without dispersion, has the opposite sign to r²SCAN+rVV10.", "zero_point_term_to_add_eV": {"r²SCAN+rVV10": 0.0}}, {"quantity": "reverse barrier", "definition": "The energy of the saddle less that of the path's end.", "eV": {"r²SCAN+rVV10": 2.09, "HSE06-D3(BJ)": 2.14, "rev-vdW-DF2": 1.9, "RPBE": 1.73, "ωB97M-V": 2.33}, "agreement": "The slab's 4 methods with dispersion span 0.43 eV, or 21% of r²SCAN+rVV10's value.", "zero_point_term_to_add_eV": {"r²SCAN+rVV10": -0.06}}, {"quantity": "largest rise", "definition": "Each method's own largest rise from one state to a later one, between the reactants and the products, among the states that it calculated. In r²SCAN+rVV10 it's from the path's start to the saddle.", "eV": {"r²SCAN+rVV10": 0.29, "HSE06-D3(BJ)": 0.34, "rev-vdW-DF2": 0.34, "RPBE": 0.41, "ωB97M-V": 0.48}, "agreement": "The slab's 4 methods with dispersion span 0.19 eV, or 66% of r²SCAN+rVV10's value.", "zero_point_term_to_add_eV": {"r²SCAN+rVV10": -0.03}}, {"quantity": "adsorption energy", "definition": "The energy of the path's start less that of the reactants apart. It's negative where the gas binds, before it reacts. Only places near the reacting sites were searched.", "eV": {"r²SCAN+rVV10": -0.62, "HSE06-D3(BJ)": -0.84, "rev-vdW-DF2": -0.6, "RPBE": 0.14, "ωB97M-V": -0.76}, "agreement": "The slab's 4 methods with dispersion agree on the sign, and span 0.24 eV, or 39% of r²SCAN+rVV10's value. RPBE, without dispersion, has the opposite sign to r²SCAN+rVV10.", "zero_point_term_to_add_eV": {"r²SCAN+rVV10": 0.03}}, {"quantity": "reaction energy", "definition": "The energy of the path's end less that of the reactants apart. It's negative where the step releases energy. The product is the minimum in which this path ends, and may not be the lowest.", "eV": {"r²SCAN+rVV10": -2.41, "HSE06-D3(BJ)": -2.64, "rev-vdW-DF2": -2.15, "RPBE": -1.32, "ωB97M-V": -2.61}, "agreement": "The slab's 4 methods with dispersion agree on the sign, and span 0.49 eV, or 20% of r²SCAN+rVV10's value. RPBE, without dispersion, has the same sign as r²SCAN+rVV10.", "zero_point_term_to_add_eV": {"r²SCAN+rVV10": 0.05}}], "rate_constants": {"about": "log₁₀ of rates in s⁻¹ over one saddle at one site, by harmonic transition-state theory. Each takes its method's energies, and r²SCAN+rVV10's quantum vibrations of the atoms that the zero-point terms cover, with those under 50 cm⁻¹ raised to that. The spread is that of the methods with dispersion. It isn't the whole error, since tunnelling, other paths, anharmonic motion and the other atoms' entropy are left out. None is given where a barrier is too low for the theory, or from a molecule that the method binds by under 3kT. They haven't been checked against measurements, and aren't rates of growth or etching.", "tables": [{"of": "From the gas over the saddle. It's for a free site and an ideal gas at 1 Torr, and holds while adsorbed molecules mostly desorb again. None is given where they would mostly fill the site.", "rates": [{"celsius": 400, "log10_per_second": {"r²SCAN+rVV10": 2.6, "HSE06-D3(BJ)": 3.9, "rev-vdW-DF2": 2.1, "RPBE": -2.9, "ωB97M-V": 2.3}, "spread_in_decades": 1.8}, {"celsius": 600, "log10_per_second": {"r²SCAN+rVV10": 2.2, "HSE06-D3(BJ)": 3.3, "rev-vdW-DF2": 1.8, "RPBE": -2.0, "ωB97M-V": 2.0}, "spread_in_decades": 1.5}, {"celsius": 800, "log10_per_second": {"r²SCAN+rVV10": 2.0, "HSE06-D3(BJ)": 2.9, "rev-vdW-DF2": 1.7, "RPBE": -1.4, "ωB97M-V": 1.8}, "spread_in_decades": 1.2}, {"celsius": 1000, "log10_per_second": {"r²SCAN+rVV10": 1.9, "HSE06-D3(BJ)": 2.6, "rev-vdW-DF2": 1.6, "RPBE": -1.0, "ωB97M-V": 1.7}, "spread_in_decades": 1.0}]}, {"of": "From the path's start over the saddle. The molecule can desorb instead, so this doesn't rank gases by how readily they react.", "rates": [{"celsius": 400, "log10_per_second": {"r²SCAN+rVV10": 10.4, "HSE06-D3(BJ)": 10.0, "rev-vdW-DF2": 10.0, "RPBE": null, "ωB97M-V": 9.0}, "spread_in_decades": 1.4}, {"celsius": 600, "log10_per_second": {"r²SCAN+rVV10": 10.8, "HSE06-D3(BJ)": 10.5, "rev-vdW-DF2": 10.5, "RPBE": null, "ωB97M-V": 9.8}, "spread_in_decades": 1.0}, {"celsius": 800, "log10_per_second": {"r²SCAN+rVV10": 11.1, "HSE06-D3(BJ)": 10.9, "rev-vdW-DF2": 10.9, "RPBE": null, "ωB97M-V": 10.2}, "spread_in_decades": 0.9}, {"celsius": 1000, "log10_per_second": {"r²SCAN+rVV10": 11.3, "HSE06-D3(BJ)": 11.1, "rev-vdW-DF2": 11.1, "RPBE": null, "ωB97M-V": 10.6}, "spread_in_decades": 0.7}]}, {"of": "Backwards from the path's end over the saddle.", "rates": [{"celsius": 400, "log10_per_second": {"r²SCAN+rVV10": -2.0, "HSE06-D3(BJ)": -2.4, "rev-vdW-DF2": -0.6, "RPBE": 0.7, "ωB97M-V": -3.8}, "spread_in_decades": 3.2}, {"celsius": 600, "log10_per_second": {"r²SCAN+rVV10": 1.5, "HSE06-D3(BJ)": 1.2, "rev-vdW-DF2": 2.6, "RPBE": 3.6, "ωB97M-V": 0.1}, "spread_in_decades": 2.5}, {"celsius": 800, "log10_per_second": {"r²SCAN+rVV10": 3.7, "HSE06-D3(BJ)": 3.5, "rev-vdW-DF2": 4.6, "RPBE": 5.4, "ωB97M-V": 2.6}, "spread_in_decades": 2.0}, {"celsius": 1000, "log10_per_second": {"r²SCAN+rVV10": 5.3, "HSE06-D3(BJ)": 5.1, "rev-vdW-DF2": 6.0, "RPBE": 6.7, "ωB97M-V": 4.3}, "spread_in_decades": 1.7}]}]}, "notes": ["HSE06-D3(BJ)'s values are less sure, since the program warned of the surface before the step (dispersion reference change)."], "states": {"about": "All of these are r²SCAN+rVV10's, unless a key names another method. An atom's number is its place in the cell, and a bonded neighbour is any atom within about 1.3 times the sum of the covalent radii, which at a saddle can be a mere contact. Energies count from the surface before the step, with any arriving gas far away. An imaginary wavenumber is from DFT's curvature along a direction that the optimiser's model gave, so its size is a lower limit. Stiff vibrations are the harmonic ones above 1300 cm⁻¹, of the atoms around the reacting bonds alone. Bader's charges are left out where their basins were doubtful, and on a slab with covalent bonds between like atoms, where their signs can mislead. Löwdin's are on another scale, and are too positive by the electrons that their orbitals miss, as their mean shows. A slab's gap and edges are those of the whole thin slab at its k-points, surface states and underside included, so they aren't the material's own. Those points omit Γ, so they can overstate even the slab's gap, and serve only to compare states. Where a molecule has no bound empty level, its LUMO is a state of its box. The dipole is the whole cell's, and is positive where its positive end is on top.", "in_order": [{"state": "the surface before the step", "is": "a minimum", "bonded_neighbours_Å": {"Si11": "Si23 2.33, Si27 2.33, Ge12 2.40", "Ge12": "Si11 2.40, Si24 2.46, Si28 2.46"}, "loewdin_charges_e": {"Si11": 0.26, "Ge12": -0.19, "mean of all atoms": 0.04}, "gap_eV": {"r²SCAN+rVV10": 1.22, "HSE06-D3(BJ)": 1.63}, "band_edges_from_the_vacuum_eV": {"r²SCAN+rVV10": {"highest_filled": -5.27, "lowest_empty": -4.05}, "HSE06-D3(BJ)": {"highest_filled": -5.46, "lowest_empty": -3.83}}, "dipole_e_Å": 0.15}, {"state": "the arriving gas", "is": "a molecule of Si₃H₈", "lengths_Å": {"Si159–H168": 1.49}, "stiff_vibrations_per_cm": [2191, 2198, 2209, 2213, 2217, 2218, 2220, 2222], "bonded_neighbours_Å": {"Si159": "H169 1.49, H168 1.49, Si160 2.34, Si164 2.34", "H168": "Si159 1.49"}, "loewdin_charges_e": {"Si159": 0.24, "H168": -0.06, "mean of all atoms": 0.05}, "homo_lumo_gap_eV": {"r²SCAN+rVV10": 6.35, "HSE06-D3(BJ)": 6.88}}, {"state": "the path's start", "is": "a minimum", "energy_eV": -0.62, "lengths_Å": {"Si159–Ge12": 3.65, "H168–Si11": 1.76, "Si159–H168": 1.57}, "stiff_vibrations_per_cm": [1752, 2197, 2209, 2225, 2228, 2237, 2240, 2253], "bonded_neighbours_Å": {"Si11": "H168 1.76, Si23 2.35, Si27 2.35, Si159 2.93, Ge12 2.47", "Ge12": "Si28 2.46, Si24 2.46, Si11 2.47", "Si159": "H169 1.48, H168 1.57, Si160 2.34, Si164 2.35, Si11 2.93", "H168": "Si159 1.57, Si11 1.76"}, "loewdin_charges_e": {"Si11": 0.24, "Ge12": -0.26, "Si159": 0.33, "H168": -0.06, "mean of all atoms": 0.04}, "gap_eV": {"r²SCAN+rVV10": 1.64, "HSE06-D3(BJ)": 2.07}, "dipole_e_Å": 0.61, "other_bonds_since_the_reactants": "Si11–Si159 formed"}, {"state": "the saddle", "is": "a saddle", "energy_eV": -0.33, "lengths_Å": {"Si159–Ge12": 2.9, "H168–Si11": 1.6, "Si159–H168": 1.75}, "angles_deg": {"H168–Si159–Ge12": 79, "Si159–H168–Si11": 117}, "imaginary_wavenumber_per_cm": 103, "stiff_vibrations_per_cm": [1629, 2166, 2192, 2198, 2208, 2210, 2226, 2243], "bonded_neighbours_Å": {"Si11": "H168 1.60, Si23 2.34, Si27 2.34, Si159 2.86, Ge12 2.45", "Ge12": "Si24 2.43, Si28 2.44, Si11 2.45, Si159 2.90", "Si159": "H169 1.49, H168 1.75, Si160 2.33, Si164 2.36, Si11 2.86, Ge12 2.90", "H168": "Si11 1.60, Si159 1.75"}, "loewdin_charges_e": {"Si11": 0.21, "Ge12": -0.26, "Si159": 0.35, "H168": -0.06, "mean of all atoms": 0.04}, "gap_eV": {"r²SCAN+rVV10": 1.59, "HSE06-D3(BJ)": 1.99}, "dipole_e_Å": 0.39}, {"state": "the path's end", "is": "a minimum", "energy_eV": -2.41, "lengths_Å": {"Si159–Ge12": 2.39, "H168–Si11": 1.49, "Si159–H168": 3.99}, "stiff_vibrations_per_cm": [2160, 2168, 2192, 2200, 2208, 2211, 2214, 2221], "bonded_neighbours_Å": {"Si11": "H168 1.49, Si23 2.35, Si27 2.35, Ge12 2.45", "Ge12": "Si159 2.39, Si24 2.40, Si28 2.40, Si11 2.45", "Si159": "H169 1.49, Si164 2.33, Si160 2.34, Ge12 2.39", "H168": "Si11 1.49"}, "loewdin_charges_e": {"Si11": 0.18, "Ge12": -0.09, "Si159": 0.13, "H168": -0.05, "mean of all atoms": 0.04}, "gap_eV": {"r²SCAN+rVV10": 1.98, "HSE06-D3(BJ)": 2.43}, "dipole_e_Å": 0.22}]}, "structures": {"about": "Positions in Å of the reacting groups and the atoms that hold them, with the vacuum along +z. The slab is periodic in its plane, so two bonded atoms may be printed a cell apart. The minima and saddles are r²SCAN+rVV10's.", "the path's start": "Si11 8.66 7.69 14.72; Ge12 11.03 7.69 15.38; Si23 7.80 5.73 13.75; Si24 11.42 5.83 13.81; Si27 7.80 9.64 13.75; Si28 11.42 9.55 13.81; Si159 8.14 7.23 17.57; Si160 9.45 8.89 18.60; H161 9.77 9.95 17.62; H162 8.64 9.46 19.71; H163 10.68 8.27 19.15; Si164 6.05 6.77 18.51; H165 5.31 5.80 17.67; H166 6.28 6.19 19.86; H167 5.27 8.03 18.64; H168 7.68 7.81 16.19; H169 8.87 5.97 17.28", "the saddle": "Si11 8.56 7.69 14.75; Ge12 10.96 7.69 15.24; Si23 7.79 5.72 13.74; Si24 11.42 5.79 13.79; Si27 7.79 9.66 13.74; Si28 11.43 9.59 13.79; Si159 9.19 7.30 17.51; Si160 10.82 8.58 18.60; H161 10.87 9.91 17.97; H162 10.48 8.76 20.05; H163 12.12 7.88 18.46; Si164 7.15 7.43 18.69; H165 6.14 6.55 18.03; H166 7.31 7.03 20.11; H167 6.65 8.84 18.63; H168 8.03 7.71 16.26; H169 9.50 5.86 17.33", "the path's end": "Si11 8.37 7.69 14.98; Ge12 10.82 7.68 15.05; Si23 7.79 5.76 13.76; Si24 11.42 5.75 13.76; Si27 7.79 9.61 13.76; Si28 11.42 9.62 13.77; Si159 11.69 7.66 17.28; Si160 13.24 9.39 17.55; H161 13.71 9.85 16.22; H162 12.61 10.55 18.24; H163 14.42 8.95 18.35; Si164 9.95 7.99 18.80; H165 8.97 6.87 18.78; H166 10.48 8.13 20.18; H167 9.25 9.25 18.44; H168 7.81 7.68 16.36; H169 12.35 6.34 17.53"}, "run_times": ["relaxations with the learned potential PET-MAD and D3(BJ) (158 atoms): 25 s on 8 vCPUs (Intel Xeon).", "r²SCAN+rVV10 relaxation in our DFT code, with the learned potential PET-MAD choosing the steps, 6 runs (158 to 169 atoms): 40 to 198 s each on 16 vCPUs (AMD EPYC).", "r²SCAN+rVV10 single point in our DFT code, with a search for lower electronic states, 9 runs (158 to 169 atoms): 86 to 191 s each on 16 vCPUs (AMD EPYC).", "search for the step's paths with the learned potential PET-MAD and D3(BJ) (169 atoms): 4,940 s on 16 vCPUs (AMD EPYC).", "r²SCAN+rVV10 relaxation of a molecule in our DFT code, with the learned potential PET-MAD choosing the steps (11 atoms): 22 s on 8 vCPUs (AMD EPYC).", "r²SCAN+rVV10 single point of a molecule in our DFT code, with a search for lower electronic states (11 atoms): 31 s on 8 vCPUs (AMD EPYC).", "r²SCAN+rVV10 search for saddles and their ends in our DFT code, with the learned potential PET-MAD choosing the steps (169 atoms): 1,955 s on 16 vCPUs (AMD EPYC).", "rev-vdW-DF2 single point of a molecule in our DFT code, with a search for lower electronic states (11 atoms): 13 s on 8 vCPUs (AMD EPYC).", "RPBE single point of a molecule in our DFT code, with a search for lower electronic states (11 atoms): 8 s on 8 vCPUs (AMD EPYC).", "HSE06-D3(BJ) single point of a molecule in our DFT code, with a search for lower electronic states (11 atoms): 28 s on 8 vCPUs (AMD EPYC).", "ωB97M-V single point of a molecule in our DFT code, with a search for lower electronic states (11 atoms): 118 s on 8 vCPUs (Intel Xeon).", "rev-vdW-DF2 single point in our DFT code, with a search for lower electronic states (158 atoms): 63 s on 16 vCPUs (AMD EPYC).", "RPBE single point in our DFT code, with a search for lower electronic states (158 atoms): 65 s on 16 vCPUs (AMD EPYC).", "HSE06-D3(BJ) single point in our DFT code, with a search for lower electronic states (158 atoms): 22 s on one H200.", "ωB97M-V single point in our DFT code, with a search for lower electronic states (158 atoms): 79 s on one H200.", "rev-vdW-DF2 single points on 3 structures in our DFT code, with a search for lower electronic states (169 atoms): 261 s on 16 vCPUs (AMD EPYC).", "RPBE single points on 3 structures in our DFT code, with a search for lower electronic states (169 atoms): 212 s on 16 vCPUs (AMD EPYC).", "HSE06-D3(BJ) single points on 3 structures in our DFT code, with a search for lower electronic states (169 atoms): 74 s on one H200.", "ωB97M-V single points on 3 structures in our DFT code, with a search for lower electronic states (169 atoms): 205 s on one H200.", "r²SCAN+rVV10 force constants by finite differences in our DFT code, 4 runs (158 to 169 atoms): 364 to 1,398 s each on 16 vCPUs (AMD EPYC).", "r²SCAN+rVV10 force constants by finite differences in our DFT code (11 atoms): 328 s on 8 vCPUs (AMD EPYC)."]}